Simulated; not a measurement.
{"formula": "MnCr2TeO8", "space_group": "Cmmm", "property": "infrared spectrum", "method": {"name": "r²SCAN+U (U = 1.7 eV on Mn and 1 eV on Cr), from the harmonic vibrations at Γ and the Born charges, with those charges from Berry phases, and with the electronic permittivity in HSE06", "program": "dft", "known_error": "In our tests of r²SCAN on 200 measured infrared and Raman lines of 41 crystals, half of the frequencies were within 1.6% and nine in ten within 7%, soft ones worst, but no intensity was compared with a measurement; none of those tests was on a magnet."}, "notes": ["In our tests HSE06's electronic permittivity was 5% below the measured one in MnO, and 7 to 25% below PBEsol+U's in four oxides.", "By symmetry, the optical modes are 5Ag + 3B1g + 4B2g + 3B3g, seen in Raman spectra alone; 6B1u + 6B2u + 5B3u, seen in infrared spectra alone; and Au, seen in neither.", "Only a few kinds of bond are examined in naming a mode's motion, so it may also stretch others.", "The lines are at their harmonic, transverse frequencies. Stability away from Γ wasn't calculated. Intensities are areas, averaged over directions and for a mole of the formula as it's written. A relative one has the largest as 100, and is null where symmetry forbids the line. Brackets give the direction of the field that is absorbed. Only the main shares of the kinetic energy are given.", "The values leave out spin–orbit coupling.", "The remaining notes are on the crystal's structure and ground state.", "In our tests on oxides, the gap in r²SCAN with a U missed measured ones by 0.5 eV on average, and was about as often too wide as too narrow.", "r²SCAN+U can choose the wrong magnetic order, or give one to a crystal that really has none."], "caution": "The crystal's structure or ground state is in some doubt; see the notes after the results.", "values": {"infrared_active_lines": 17, "strongest_line_cm-1": 505, "its_intensity_km_per_mol": 3525, "total_intensity_km_per_mol": 11535, "highest_polar_longitudinal_frequency_cm-1": 834, "lines": [{"frequency_cm-1": 122, "symmetry": "B1g", "relative_intensity": null, "raman_active": true, "kinetic_energy": "O 100%"}, {"frequency_cm-1": 200, "symmetry": "B2u (∥ b)", "relative_intensity": 0, "raman_active": false, "kinetic_energy": "Te 51%, Mn 37%"}, {"frequency_cm-1": 216, "symmetry": "B1u (∥ c)", "relative_intensity": 5, "raman_active": false, "kinetic_energy": "Cr 46%, Te 31%"}, {"frequency_cm-1": 251, "symmetry": "B2g", "relative_intensity": null, "raman_active": true, "kinetic_energy": "Cr 71%, O 29%"}, {"frequency_cm-1": 260, "symmetry": "B3u (∥ a)", "relative_intensity": 0, "raman_active": false, "kinetic_energy": "Te 49%, Mn 37%"}, {"frequency_cm-1": 262, "symmetry": "B3g", "relative_intensity": null, "raman_active": true, "kinetic_energy": "Cr 97%"}, {"frequency_cm-1": 274, "symmetry": "B2u (∥ b)", "relative_intensity": 5, "raman_active": false, "kinetic_energy": "O 96%"}, {"frequency_cm-1": 298, "symmetry": "B2g", "relative_intensity": null, "raman_active": true, "kinetic_energy": "O 76%, Cr 24%"}, {"frequency_cm-1": 314, "symmetry": "B3u (∥ a)", "relative_intensity": 21, "raman_active": false, "kinetic_energy": "O 72%, Cr 27%"}, {"frequency_cm-1": 317, "symmetry": "Au", "relative_intensity": null, "raman_active": false, "kinetic_energy": "O 100%"}, {"frequency_cm-1": 320, "symmetry": "B1g", "relative_intensity": null, "raman_active": true, "kinetic_energy": "O 100%"}, {"frequency_cm-1": 332, "symmetry": "B2u (∥ b)", "relative_intensity": 5, "raman_active": false, "kinetic_energy": "O 77%, Mn 21%"}, {"frequency_cm-1": 343, "symmetry": "B2u (∥ b)", "relative_intensity": 13, "raman_active": false, "kinetic_energy": "Cr 69%"}, {"frequency_cm-1": 406, "symmetry": "B1u (∥ c)", "relative_intensity": 0, "raman_active": false, "kinetic_energy": "Mn 60%, Te 27%"}, {"frequency_cm-1": 406, "symmetry": "B1g", "relative_intensity": null, "raman_active": true, "kinetic_energy": "O 100%"}, {"frequency_cm-1": 413, "symmetry": "Ag", "relative_intensity": null, "raman_active": true, "kinetic_energy": "Cr 89%"}, {"frequency_cm-1": 415, "symmetry": "B3u (∥ a)", "relative_intensity": 21, "raman_active": false, "kinetic_energy": "Mn 46%, Cr 32%"}, {"frequency_cm-1": 494, "symmetry": "B3g", "relative_intensity": null, "raman_active": true, "kinetic_energy": "O 97%", "motion": "stretches Mn–O"}, {"frequency_cm-1": 505, "symmetry": "B1u (∥ c)", "relative_intensity": 100, "raman_active": false, "kinetic_energy": "O 73%, Cr 16%", "motion": "stretches Mn–O"}, {"frequency_cm-1": 523, "symmetry": "B2g", "relative_intensity": null, "raman_active": true, "kinetic_energy": "O 98%"}, {"frequency_cm-1": 528, "symmetry": "B2u (∥ b)", "relative_intensity": 8, "raman_active": false, "kinetic_energy": "O 90%", "motion": "stretches Mn–O"}, {"frequency_cm-1": 538, "symmetry": "B2g", "relative_intensity": null, "raman_active": true, "kinetic_energy": "O 96%"}, {"frequency_cm-1": 565, "symmetry": "B1u (∥ c)", "relative_intensity": 7, "raman_active": false, "kinetic_energy": "O 87%"}, {"frequency_cm-1": 585, "symmetry": "Ag", "relative_intensity": null, "raman_active": true, "kinetic_energy": "O 95%", "motion": "stretches Mn–O"}, {"frequency_cm-1": 589, "symmetry": "B3u (∥ a)", "relative_intensity": 76, "raman_active": false, "kinetic_energy": "O 85%", "motion": "stretches Mn–O"}, {"frequency_cm-1": 593, "symmetry": "B3g", "relative_intensity": null, "raman_active": true, "kinetic_energy": "O 99%", "motion": "stretches Te–O"}, {"frequency_cm-1": 617, "symmetry": "B1u (∥ c)", "relative_intensity": 0, "raman_active": false, "kinetic_energy": "O 90%"}, {"frequency_cm-1": 624, "symmetry": "B2u (∥ b)", "relative_intensity": 38, "raman_active": false, "kinetic_energy": "O 84%", "motion": "stretches Te–O"}, {"frequency_cm-1": 691, "symmetry": "B3u (∥ a)", "relative_intensity": 27, "raman_active": false, "kinetic_energy": "O 91%", "motion": "stretches Te–O"}, {"frequency_cm-1": 702, "symmetry": "Ag", "relative_intensity": null, "raman_active": true, "kinetic_energy": "O 99%", "motion": "stretches Te–O"}, {"frequency_cm-1": 714, "symmetry": "Ag", "relative_intensity": null, "raman_active": true, "kinetic_energy": "O 95%"}, {"frequency_cm-1": 739, "symmetry": "B1u (∥ c)", "relative_intensity": 2, "raman_active": false, "kinetic_energy": "O 96%", "motion": "stretches Te–O"}, {"frequency_cm-1": 780, "symmetry": "Ag", "relative_intensity": null, "raman_active": true, "kinetic_energy": "O 100%", "motion": "stretches Te–O"}]}, "structure": {"cell": {"a": 6.288, "b": 6.47, "c": 5.986}, "sites": [["Mn", "2a", 0, 0, 0], ["Cr", "4l", 0, 0.5, 0.2406], ["Te", "2d", 0, 0, 0.5], ["O", "4g", 0.2971, 0, 0], ["O", "4h", 0.302, 0, 0.5], ["O", "8n", 0, 0.1908, 0.2499]], "relaxed_in": "r²SCAN+U (U = 1.7 eV on Mn and 1 eV on Cr)", "starting_structure": "a calculated one from the Alexandria database"}, "ground_state": {"method": "r²SCAN+U", "program": "dft", "energy_above_hull_meV_per_atom": 36, "magnetic_order": "antiferromagnetic"}, "notes_on_the_results": {"notes": ["The Born charges, as means over directions and each element's atoms, are 4.64 for Mn, 3.37 for Cr, 5.79 for Te and −2.15 for O. A line's dipole needn't follow from the mean Born charges, since their principal values run from 2.74 to 6.43 for Mn, from 3.78 to 7.42 for Te and from −4.34 to −0.82 for O.", "The remaining notes are on the crystal's structure and ground state.", "In rougher runs, whose k-points may differ, another magnetic order lies only 1.5 meV per Mn or Cr atom above the one that is given, and has a gap in r²SCAN+U that is about 0.3 eV wider."]}, "run_times": {"this_property": ["r²SCAN+U finite-difference Γ-point phonons with their ground state (24 atoms, 160 k-points, spin-polarised): 6.2 min on 16 vCPUs (AMD EPYC).", "r²SCAN+U single point with Berry-phase polarisation, 18 runs (24 atoms, 252 k-points, spin-polarised): 23 to 93 s each on 16 vCPUs, summing to 15 min.", "HSE06 single point (24 atoms, 36 k-points, spin-polarised): 3.7 min on 16 vCPUs (AMD EPYC).", "HSE06 DFPT permittivity and Born charges with their ground state (24 atoms, 36 k-points, further k-points of its own for the field's response, spin-polarised): 12 min on 32 vCPUs (Intel Xeon).", "Together these used 13 vCPU-hours."]}}